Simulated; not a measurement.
{"formula": "K2BaSbH", "space_group": "P4/mmm", "property": "band gap", "method": {"name": "HSE06, without phonons or spin–orbit coupling, but for the values that name the coupling", "program": "dft", "known_error": "In our tests on 150 semiconductors to which it gave 1 to 4 eV, HSE06 missed the measured gap by 0.3 eV on average, and was up to about 1 eV too narrow in ionic ones."}, "notes": ["The change that spin–orbit coupling makes to the gap is from HSE06 made self-consistent with it.", "In our tests on 16 gaps under 4 eV, HSE06 with the coupling was 0.2 eV narrower than measured on average, and it can be 1 eV narrower in an ionic crystal."], "structure": {"cell": {"a": 5.197, "c": 5.674}, "sites": [["K", "2e", 0, 0.5, 0.5], ["Ba", "1a", 0, 0, 0], ["Sb", "1c", 0.5, 0.5, 0], ["H", "1b", 0, 0, 0.5]], "relaxed_in": "r²SCAN+rVV10", "starting_structure": "a calculated one from the Alexandria database"}, "values": {"band_gap_eV": 1.12, "gap_type": "indirect", "valence_top_at": "Γ", "conduction_bottom_at": "A", "least_direct_gap_eV": 1.22, "least_direct_gap_at": "Γ", "band_gap_with_spin_orbit_eV": 0.9, "least_direct_gap_with_spin_orbit_eV": 1.01}, "ground_state": {"method": "r²SCAN+rVV10", "program": "dft", "energy_above_hull_meV_per_atom": 12, "band_gap_eV": 0.85, "band_gap_with_spin_orbit_eV": 0.64, "magnetic_order": "none"}, "run_times": {"this_property": ["HSE06 single point with band energies (5 atoms, 108 k-points, bands at 6 k-points): 22 s on 16 vCPUs (Intel Xeon).", "HSE06 single point (5 atoms, 32 k-points): 8 s on 16 vCPUs (Intel Xeon).", "HSE06+SOC single point (5 atoms, 32 k-points): 22 s on 16 vCPUs (Intel Xeon).", "Together these used 14 vCPU-minutes."]}}